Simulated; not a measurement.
{"formula": "Lu2Ti4O11", "space_group": "C2/c", "property": "point defect", "of": {"defect": "Cl on O's site", "site": ["O", "8f", 0.2202, 0.1539, 0.7885]}, "method": {"name": "r²SCAN supercell at one k-point, searched from several starting structures in PBEsol, relaxed in VASP, given its energies by single points in our DFT code, corrected for its size, and set against HSE06's band edges", "program": "VASP 6.6.1 for the supercells' structures, with our DFT code for their energies, our DFT code for the band edges and the permittivity, and pydefect 0.10.1 for the correction", "known_error": "Twenty donors' levels were 0.15 eV from measured ones on average, but the seven deeper than 0.1 eV were 0.4 off and the worst 1.4; formation energies were 0.5 eV off for Schottky and Frenkel pairs, nearly all in halides, and a like calculation of neutral oxygen vacancies was 0.8 eV off. All those tests but the oxygen vacancies' had VASP's energies for the supercells, and not our DFT code's. The cells weren't relaxed again in our DFT code, which would usually change the energies only slightly."}, "notes": ["Only the nearest neighbours are listed, so longer bonds may be left out. In such a compound of Ti, HSE06's gap may be too wide as well as too narrow, and the levels' depths err with it. The edges' error also passes into the formation energies of charged states, and of those with a shallow or localised carrier.", "The remaining notes are on the crystal's structure and ground state.", "In a wide-gap oxide of Ti, V, Nb, Ta, Mo or W, the gap in r²SCAN is typically 0 to 15% below the measured edge of absorption, by our tests."], "caution": "Some of these results are doubtful; see the notes after them.", "values": {"host_band_gap_eV": 4.81, "stable_charges": [1, 0], "further_charges_may_be_stable": true, "transition_levels": [{"charges": "+1/0", "above_valence_band_eV": null, "below_conduction_band_eV": null}], "formation_energy_with_fermi_level_at_valence_band_top_eV": {"+1": -2.14, "0": null}, "formation_energy_with_fermi_level_in_mid_gap_eV": 0.27, "growth_for_these_energies": {"favours_the_defect": "most", "chemical_potentials_from_elements_at_0_K_eV": {"Cl": -2.2, "O": -3.79}, "in_equilibrium_with": ["solid TiO₂ from the Materials Project", "solid Lu₂Ti₂O₇ (structure by analogy)", "solid Lu₃Ti₄O₁₂ (structure by analogy)", "solid LuTiO₃Cl from the Materials Project"]}, "unpaired_electrons": {"+1": 0, "0": 1}}, "structure": {"cell": {"a": 13.235, "b": 4.991, "c": 12.79, "beta": 111.08}, "sites": [["Lu", "8f", 0.1883, -0.0021, 0.1156], ["Ti", "8f", 0.0319, 0.4815, 0.4031], ["Ti", "8f", 0.1118, 0.0161, 0.8236], ["O", "4e", 0, 0.6819, 0.25], ["O", "8f", 0.0427, 0.1607, 0.1681], ["O", "8f", 0.0763, 0.3504, 0.5551], ["O", "8f", 0.1275, 0.2024, 0.9545], ["O", "8f", 0.1641, 0.3103, 0.39], ["O", "8f", 0.2202, 0.1539, 0.7885]], "relaxed_in": "r²SCAN", "starting_structure": "a guess, made by putting other elements into another crystal's structure, and relaxing or resizing it with learned potentials"}, "ground_state": {"method": "r²SCAN", "program": "our DFT code", "energy_above_hull_meV_per_atom": 5, "magnetic_order": "none"}, "notes_on_the_results": {"notes": ["Charges from +1 to −1 were calculated, in a supercell of 102 atoms whose images lie 10.0 Å apart. There, at one mean-value k-point, away from Γ, VASP relaxed eleven defect structures with PBEsol, and then, with r²SCAN, the best at each charge that the defect held. A relaxation stops, often at its first step in the second functional, once it is predicted to gain under 4 meV more in the first or 8 meV in the second, and that gain is counted. One that runs out of steps may have up to 50 meV left. The size correction (after Kumagai and Oba) uses a static permittivity of 18 to 47 by axis. Of three sites it is on the one that is lowest at a charge of +1, by 0.26 and 0.62 eV in PBEsol. Its other charges were started only there, and on another site its levels may differ. Of the six sites that O has, only three were calculated.", "Aligned by the mean electrostatic potential, HSE06's valence-band top lies 0.70 eV below r²SCAN's, and its conduction-band bottom 0.59 eV above r²SCAN's, whose gap is 3.51 eV with the supercell's settings. Unless it is said below, a deep level stays put while those edges move, so its depth changes by that edge's shift.", "The formation energies and levels are from single points in our DFT code with r²SCAN, at the same k-point, on the structures that VASP relaxed: the perfect cell's and the defect's at charges of +1, 0 and −1. The elements' energies are our DFT code's too, as the chemical potentials are. The structures, the spins, the orbitals that decide which states count and the relaxation that follows a capture are VASP's. So are r²SCAN's own gap and band edges above.", "It isn't clear whether one of its orbitals shifts with a band edge from r²SCAN to HSE06, which leaves its donor level (between 0.27 and 0.86 eV below the conduction-band bottom) and its acceptor level (between 4.25 and 4.81 eV above the valence-band top) unsettled.", "At a charge of +1, it has 1 Ti at 2.35 Å, 2 Lu at 2.56 Å and 2 O at 2.83 Å, where O had 1 Ti at 1.79 Å, 2 Lu at 2.22 Å and 1 O at 2.89 Å, and lies 0.4 Å off the site. At a charge of 0, with one unpaired electron and 76% of the atoms' spin on two Ti, it has 1 Ti at 2.35 Å, 2 Lu at 2.53 to 2.56 Å and 2 O at 2.85 Å, where O had 1 Ti at 1.79 Å, 2 Lu at 2.22 Å and 1 O at 2.89 Å, and lies 0.4 Å off the site.", "These energies put the crystal 5 meV per atom above its competing phases of other formulas, which is within the functional's error, so it is taken as level with them, which narrows the chemical potentials' range or fixes them.", "At a charge of 0 the defect can capture a hole from the valence-band top, which frees 3.95 eV. Its luminescence isn't settled, since its level (+1/0) turns on whether one of its orbitals moves with a band edge, which is in doubt, so these numbers are only for information. The atoms then move, by 1.7 amu^½ Å in mass-weighted distance, and give 0.84 eV to phonons, so the emission peaks at 3.11 eV. Of that relaxation, 0.27 eV is the correction for the cell's size, mostly for the ions' polarisation beyond it. The motion and its forces are only those within the cell. By the forces that set off that motion, the phonons' mean energy is 74 meV, and so the Huang–Rhys factor is 11. That makes the band 0.59 eV wide at half its height in the cold, and 0.62 eV at 300 K. The two states' parabolas cross 2.9 eV up, which is the classical barrier to capture without light. Any error in HSE06's gap passes into these energies.", "At a charge of −1 the extra electrons spread widely from each of the search's usual starting structures that settled in PBEsol, whose conduction band lies too low. So three distorted starting structures were relaxed again at a k-point where that band lies 0.08 eV higher. None gave a settled structure with those electrons localised in the gap. A DX centre isn't ruled out.", "These numbers aren't settled, and are only for information. With the Fermi level at the valence-band top, the formation energy came out at 1.81 eV at a charge of 0 and 7.24 eV at −1. Counted from the valence-band top, the runs put the level (+1/0) at 3.95 eV.", "Cl₂ and O₂ are taken as no richer than at 1000 K and 1 bar, and all else is at 0 K. With the Fermi level less than 2.14 eV above the valence-band top its energy is below zero, so it would form until it had pushed the Fermi level back. The supercell's shape and volume were held, and the strain around this Cl reaches its images, so the formation energies may be too high or too low."]}, "run_times": {"this_property": ["Our DFT code, r²SCAN single point (34 atoms, 30 k-points): 36 s on 4 vCPUs (Intel Xeon).", "Our DFT code, HSE06 single point with band energies (34 atoms, 25 k-points, bands at 5 k-points): 3.6 min on 16 vCPUs (AMD EPYC).", "Our DFT code, r²SCAN single point with band energies (34 atoms, 54 k-points, bands at 4 k-points): 7 s on 16 vCPUs (AMD EPYC).", "Our DFT code, r²SCAN DFPT Γ-point phonons, permittivity and Born charges with their ground state (34 atoms, 30 k-points, further k-points of its own for the field's response): 2.1 min on 16 vCPUs (AMD EPYC).", "pydefect, finite-size charge corrections, 13 runs: 2 to 3 s each on 4 vCPUs (AMD EPYC), summing to 32 s.", "Our DFT code, r²SCAN single point, 4 runs (102 atoms, 1 k-point): from 28 s (charged cell) to 3.2 min (spin-polarised) on 4 vCPUs (Intel Xeon), summing to 5.1 min.", "Its runs, timed or not, include those on the perfect crystal, and any on an element, but not those behind its hull of competing phases."]}}